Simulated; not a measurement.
{"formula": "SrNiHfS3", "space_group": "P2_1/m", "property": "Bader charges", "method": {"name": "r²SCAN, with Bader's analysis of the density", "program": "our DFT code", "known_error": "In our tests on over 100 crystals, our DFT code's and VASP's mean charges of an element differed by 0.01 e in the median, and by about 0.3 e at most, in perchlorates, where our DFT code's match a calculation with all the electrons."}, "notes": ["Sites are numbered by element in the order of the structure's list, and are given only where an element's atoms differ by 0.05 e or more.", "A Bader charge is not an oxidation state: in a salt it's usually smaller, and in an alloy it also counts how the atoms share the space.", "Our own script averages the atoms' charges, and gives any maximum of the density on a bond between two like atoms of a non-metal or metalloid to those atoms.", "Electrons between the atoms, as in an electride, count as an atom's unless the density has a maximum there.", "The values leave out spin–orbit coupling."], "caution": "The crystal's structure or ground state is in some doubt; see the notes after the results.", "values": {"mean_charges_e": {"Sr": 1.51, "Ni": 0.2, "Hf": 2.07, "S": -1.26}, "charges_of_unlike_sites_e": {"S1": -1.28, "S2": -1.35, "S3": -1.14}, "mean_basin_volumes_Å3": {"Sr": 18.3, "Ni": 12.2, "Hf": 12.6, "S": 25.7}}, "structure": {"cell": {"a": 7.889, "b": 3.723, "c": 8.571, "beta": 107.37}, "sites": [["Sr", "2e", 0.2085, 0.25, 0.252], ["Ni", "2e", 0.0944, 0.25, 0.6027], ["Hf", "2e", 0.6926, 0.25, 0.1759], ["S", "2e", 0.1027, 0.25, 0.8657], ["S", "2e", 0.5494, 0.25, 0.8489], ["S", "2e", 0.7806, 0.25, 0.4746]], "relaxed_in": "r²SCAN", "starting_structure": "a calculated one from the Alexandria database"}, "ground_state": {"method": "r²SCAN", "program": "our DFT code", "energy_above_hull_meV_per_atom": 58, "magnetic_order": "ferromagnetic", "kind_of_order_is_decided_in_this_method": false}, "notes_on_the_results": {"notes": ["The remaining notes are on the crystal's structure and ground state.", "The magnetic order is undecided, since the lowest states are too close to rank with confidence. DFT often gives a metal weak moments that the real one lacks, so this one's may not be real."]}, "run_times": {"this_property": ["Our DFT code, r²SCAN single point with Bader charges (12 atoms, 384 k-points, spin-polarised): 91 s on 16 vCPUs (AMD EPYC)."]}}